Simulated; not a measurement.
{"material": "amorphous SiO₂/largely crystalline HfO₂ with an oxide layer of 50% Ra and 50% Zr, at 10.9×10¹⁴ cations/cm²", "family": "thinner and thicker dipole layers between amorphous silica and largely crystalline hafnia", "design": {"dopant": "Ra", "codopant": "Zr", "share": 50, "cations": 12}, "added_cations_1e14_per_cm2": {"Ra": 5.44, "Zr": 5.44}, "method": "Learned potentials made this structure. NEP89 quenched the two films, and PET-MAD relaxed them, and then, with every mass set to 25 u, melted the middle of the stack at 5000 K, held it at 3200 K for 4.5 ps, cooled it to 1400 K in 9 ps and then to 100 K, and relaxed it. r²SCAN at 500 eV (PAW, Γ point, dipole correction) then relaxed it for up to 12 steps, towards 0.12 eV/Å. Atoms tagged 0 stayed where the potentials put them, and those tagged 2 moved as one body. The undoped stacks' and crystalline oxides' values were calculated beforehand in the DFT code, with the same PAW files. A threshold shift is the vacuum step of a blank, which is the same stack with a layer of HfO₂, less this stack's. The blank's layer has as many cations as this one. What HSE06 adds to the blank is taken from a blank with eight. No cell was tested for whether bonds still join the silica to the hafnia.", "check_against_measurements": "At this dose the method failed its check. With La, Al and Y, mean shifts from the blank were 0.37 V off, where predicting no shift gives 0.29, though the three came out in the measured order. From the stack with no layer, which wasn't the check's zero, they were 0.20 V off. The measured values were interpolated or scaled from other doses, and the other elements and quantities are unchecked at this one. No measured shift was compared for Ra. No measured shift was compared for Zr.", "limits": "There is no silicon channel, gate metal or fixed charge, and the layer was put at the interface by hand. The potentials have no explicit long-range electrostatics. PET-MAD's energies favour large dipoles more than r²SCAN's do, so it probably exaggerates differences between layers. The slab's free faces can set its gap. The melt's height is fixed by an assumed volume for each oxide, which the added thickness mostly repeats.", "note": "This is one small glass. Its step scatters from glass to glass by 0.6 to 1.2 V, depending on the layer, so only the mean of many is a prediction. A state's shares are as the DFT code divides it among the atoms, and another division would give other shares.", "zero_of_the_shifts": "The blank only adds HfO₂ to HfO₂, which should shift nothing, yet its vacuum step lies 0.41 ± 0.05 V from that of the stack with no layer, for an unknown cause. So the zero of these shifts is unsure by about that much, and those from the blank were mostly more negative than the measured ones.", "threshold_shift_of_all_cells_V": {"mean": -0.946, "standard_error": 0.072, "cells": 127, "mean_from_the_stack_with_no_layer": -0.534}, "r2SCAN": {"vacuum_step_hafnia_less_silica_eV": -1.556, "slab_gap_eV": 3.661, "highest_filled_state_shares": {"Si": 0.0, "O": 0.88, "Hf": 0.0, "Ra": 0.11, "Zr": 0.0}, "lowest_empty_state_shares": {"Si": 0.01, "O": 0.52, "Hf": 0.21, "Ra": 0.22, "Zr": 0.04}, "threshold_shift_V": 0.041, "largest_force_left_eV_per_angstrom": 0.084, "dopants": {"Ra": {"effective_coordination_number": 5.77, "oxygen_bond_angstrom": 2.769, "share_of_its_oxygens_on_Si": 0.31, "share_of_its_oxygens_on_Hf": 0.5}, "Zr": {"effective_coordination_number": 5.3, "oxygen_bond_angstrom": 2.082, "share_of_its_oxygens_on_Si": 0.28, "share_of_its_oxygens_on_Hf": 0.52}}, "Si_O_Si_bridges": 45, "oxygens_on_one_Si": 7, "O_O_bonds": 0}, "structure_from_the_learned_potentials": {"cell_angstrom": [10.5, 10.5, 31.0], "elements": "Si Si O O O Si O Si Si O O Si O O Si O O O O O O Si O O Si Si Si Si O O O Si O O O O Si O Si O O O O O Si O O O Si O O Si O Si O O Si O O O Si O Si O O O O O Si O Si O Hf O Hf O O O O O O O O O Hf Hf Hf Hf O O O O O O O Hf Hf Hf O O O O O Hf Hf O O O O Hf O Hf O O O Hf O Hf Hf O Hf O O Hf O O O O Hf Hf Hf O Hf O O O O O Hf O Hf O O O O O Ra O Zr Zr O Zr O Ra O O O Ra O Zr O O O O O Ra Zr Ra O Zr O Ra O O", "tags": "110100111011100001001011010000100110001000000011011111000101111100111011111111111121212121222112112221222221222212122122121212212121112121111222111111111111111111111111111111", "positions_angstrom": [[9.663, 4.953, 11.75], [6.748, 8.164, 9.116], [6.332, 1.3, 5.072], [10.458, 2.949, 14.124], [5.314, 8.679, 8.279], [4.929, 1.329, 5.926], [6.829, 8.129, 10.708], [7.828, 4.537, 10.302], [3.945, 7.05, 11.51], [9.841, 3.925, 6.799], [6.306, 4.672, 10.799], [9.859, 10.049, 12.712], [2.632, 2.99, 10.496], [1.359, 10.039, 5.319], [8.41, 9.022, 7.266], [3.289, 8.158, 5.499], [5.456, 6.79, 6.295], [8.855, 5.805, 10.605], [3.045, 9.826, 7.512], [9.927, 9.384, 6.837], [7.379, 8.084, 13.293], [8.284, 3.799, 7.261], [4.285, 1.315, 11.905], [7.73, 1.453, 14.02], [10.483, 0.13, 5.964], [0.94, 1.789, 13.609], [7.74, 1.018, 5.846], [6.879, 6.454, 6.99], [4.402, 2.863, 6.006], [0.426, 1.409, 6.834], [4.305, 3.869, 12.395], [3.821, 6.833, 6.278], [3.861, 0.31, 5.235], [8.592, 3.638, 11.536], [9.592, 5.393, 13.273], [8.003, 7.577, 6.661], [0.567, 2.962, 7.225], [3.082, 6.84, 7.756], [1.346, 3.815, 9.949], [7.867, 2.301, 6.833], [8.279, 9.181, 8.858], [9.19, 0.723, 5.093], [6.716, 6.516, 8.609], [3.444, 5.372, 5.652], [4.472, 10.071, 8.285], [1.948, 3.514, 6.651], [8.514, 9.894, 11.837], [4.279, 0.095, 9.8], [2.856, 9.693, 5.881], [4.279, 8.483, 10.965], [2.271, 2.557, 13.066], [3.184, 5.691, 8.856], [2.971, 9.888, 12.425], [4.324, 10.148, 11.389], [8.104, 3.951, 8.853], [0.556, 2.949, 8.843], [3.469, 4.04, 6.601], [5.799, 9.973, 12.227], [7.447, 10.14, 6.628], [9.539, 9.908, 14.32], [5.622, 4.811, 12.27], [5.002, 6.308, 12.527], [3.397, 2.625, 11.875], [3.861, 6.042, 10.264], [3.98, 4.497, 8.106], [5.157, 0.792, 7.459], [1.694, 5.199, 9.202], [0.119, 0.964, 12.458], [7.121, 9.04, 12.022], [7.414, 4.981, 6.565], [2.004, 8.678, 12.926], [2.102, 8.627, 14.536], [7.646, 6.883, 21.811], [9.313, 8.091, 22.183], [7.279, 1.134, 21.812], [9.873, 0.177, 21.07], [1.094, 1.701, 19.46], [5.628, 6.49, 17.726], [6.832, 7.449, 19.877], [9.823, 0.309, 16.964], [8.7, 8.61, 18.419], [0.577, 6.988, 20.358], [2.23, 9.48, 25.919], [6.797, 5.091, 21.296], [2.228, 2.796, 24.394], [0.62, 5.793, 21.921], [5.728, 8.045, 24.399], [9.172, 10.39, 19.036], [3.978, 6.642, 23.913], [5.61, 2.391, 22.24], [9.23, 9.476, 25.924], [7.478, 9.164, 24.107], [2.228, 1.42, 25.866], [9.097, 5.45, 22.082], [0.708, 9.441, 19.259], [3.98, 0.131, 25.491], [2.426, 0.3, 19.018], [8.539, 3.93, 20.83], [2.229, 6.671, 25.869], [0.479, 9.164, 24.104], [0.482, 6.643, 23.913], [8.22, 3.256, 15.803], [0.478, 3.914, 24.101], [5.729, 2.797, 24.394], [7.48, 0.13, 25.492], [2.226, 4.229, 25.92], [7.477, 6.644, 23.913], [2.258, 9.806, 17.181], [3.978, 1.393, 23.91], [7.479, 5.38, 25.492], [0.481, 1.392, 23.908], [9.229, 2.796, 24.393], [9.114, 2.422, 22.242], [5.73, 4.225, 25.923], [5.586, 10.354, 22.133], [3.978, 5.38, 25.495], [7.48, 1.392, 23.909], [6.889, 8.137, 17.716], [0.48, 5.38, 25.492], [9.229, 6.667, 25.867], [0.58, 1.836, 21.494], [3.979, 3.914, 24.106], [2.05, 7.866, 22.312], [9.229, 8.046, 24.398], [0.464, 8.865, 12.413], [3.982, 9.166, 24.102], [9.229, 1.416, 25.862], [0.186, 3.888, 20.79], [2.23, 8.047, 24.397], [5.606, 9.164, 20.471], [0.48, 0.131, 25.49], [2.483, 5.246, 21.895], [3.749, 6.789, 21.742], [7.457, 10.163, 20.373], [5.728, 9.474, 25.928], [4.282, 5.738, 20.099], [9.23, 4.227, 25.921], [2.372, 2.493, 22.218], [3.981, 1.182, 21.924], [5.967, 1.598, 16.382], [0.616, 8.951, 21.22], [5.73, 1.414, 25.861], [7.48, 3.914, 24.104], [5.726, 6.666, 25.869], [5.432, 3.56, 18.512], [0.591, 4.339, 11.306], [9.951, 6.229, 17.935], [7.698, 1.005, 18.106], [0.714, 9.736, 15.882], [6.096, 5.303, 19.385], [7.309, 9.442, 16.027], [8.423, 3.236, 13.819], [8.136, 4.792, 19.057], [1.509, 5.344, 14.434], [2.53, 7.207, 12.36], [7.351, 2.368, 20.281], [3.775, 8.345, 20.359], [3.148, 7.431, 17.916], [6.665, 4.405, 13.436], [5.658, 1.534, 18.412], [10.319, 7.888, 15.823], [1.469, 0.824, 14.781], [7.746, 6.803, 16.274], [5.538, 9.478, 18.332], [1.883, 5.381, 17.01], [2.567, 3.889, 19.017], [8.434, 8.117, 14.979], [4.276, 0.205, 14.939], [5.723, 7.687, 22.196], [8.008, 1.063, 16.056], [4.412, 0.633, 19.988], [5.893, 4.44, 15.967], [2.079, 0.08, 21.294], [3.572, 1.568, 17.868]]}, "structure_after_r2SCAN": {"cell_angstrom": [10.5, 10.5, 31.0], "elements": "Si Si O O O Si O Si Si O O Si O O Si O O O O O O Si O O Si Si Si Si O O O Si O O O O Si O Si O O O O O Si O O O Si O O Si O Si O O Si O O O Si O Si O O O O O Si O Si O Hf O Hf O O O O O O O O O Hf Hf Hf Hf O O O O O O O Hf Hf Hf O O O O O Hf Hf O O O O Hf O Hf O O O Hf O Hf Hf O Hf O O Hf O O O O Hf Hf Hf O Hf O O O O O Hf O Hf O O O O O Ra O Zr Zr O Zr O Ra O O O Ra O Zr O O O O O Ra Zr Ra O Zr O Ra O O", "tags": "110100111011100001001011010000100110001000000011011111000101111100111011111111111121212121222112112221222221222212122122121212212121112121111222111111111111111111111111111111", "positions_angstrom": [[9.546, 4.951, 11.757], [6.743, 8.162, 9.109], [6.332, 1.3, 5.072], [10.326, 3.0, 14.056], [5.314, 8.679, 8.279], [4.929, 1.329, 5.926], [6.79, 8.109, 10.689], [7.742, 4.502, 10.3], [3.921, 7.067, 11.533], [9.841, 3.925, 6.799], [6.204, 4.577, 10.76], [9.852, 9.998, 12.602], [2.544, 3.017, 10.544], [1.359, 10.039, 5.319], [8.41, 9.022, 7.266], [3.289, 8.158, 5.499], [5.456, 6.79, 6.295], [8.719, 5.796, 10.621], [3.045, 9.826, 7.512], [9.927, 9.384, 6.837], [7.272, 8.124, 13.255], [8.284, 3.799, 7.261], [4.194, 1.339, 11.886], [7.676, 1.407, 14.088], [10.483, 0.13, 5.964], [0.794, 1.807, 13.602], [7.74, 1.018, 5.846], [6.879, 6.454, 6.99], [4.402, 2.863, 6.006], [0.426, 1.409, 6.834], [4.18, 3.9, 12.424], [3.821, 6.833, 6.278], [3.861, 0.31, 5.235], [8.516, 3.604, 11.523], [9.447, 5.399, 13.266], [8.003, 7.577, 6.661], [0.567, 2.962, 7.225], [3.082, 6.84, 7.756], [1.286, 3.848, 9.962], [7.867, 2.301, 6.833], [8.279, 9.181, 8.858], [9.19, 0.723, 5.093], [6.716, 6.516, 8.609], [3.444, 5.372, 5.652], [4.472, 10.071, 8.285], [1.948, 3.514, 6.651], [8.512, 9.849, 11.722], [4.241, 0.08, 9.797], [2.856, 9.693, 5.881], [4.246, 8.505, 11.002], [2.183, 2.531, 13.127], [3.166, 5.689, 8.86], [3.023, 9.868, 12.567], [4.307, 10.177, 11.42], [8.104, 3.951, 8.853], [0.556, 2.949, 8.843], [3.469, 4.04, 6.601], [5.829, 10.066, 12.122], [7.447, 10.14, 6.628], [9.479, 9.764, 14.172], [5.538, 4.774, 12.24], [5.015, 6.303, 12.489], [3.295, 2.63, 11.922], [3.809, 6.071, 10.271], [3.98, 4.497, 8.106], [5.157, 0.792, 7.459], [1.669, 5.206, 9.183], [0.044, 0.966, 12.423], [7.09, 9.07, 11.965], [7.414, 4.981, 6.565], [1.975, 8.684, 12.96], [1.854, 8.61, 14.571], [7.039, 6.911, 21.817], [8.703, 8.095, 22.199], [6.607, 1.214, 21.807], [9.369, 0.172, 21.01], [0.631, 1.68, 19.465], [5.169, 6.61, 17.675], [6.285, 7.527, 19.904], [9.42, 0.31, 16.94], [8.224, 8.629, 18.485], [-0.03, 6.998, 20.36], [1.587, 9.487, 25.922], [6.193, 5.139, 21.259], [1.585, 2.803, 24.397], [0.006, 5.791, 21.897], [5.084, 8.052, 24.402], [8.752, 10.411, 18.985], [3.335, 6.649, 23.916], [4.951, 2.43, 22.284], [8.586, 9.483, 25.927], [6.835, 9.171, 24.11], [1.584, 1.427, 25.869], [8.479, 5.453, 22.076], [0.291, 9.45, 19.24], [3.337, 0.138, 25.494], [2.012, 0.298, 19.021], [7.903, 3.973, 20.788], [1.585, 6.678, 25.872], [-0.165, 9.17, 24.107], [-0.162, 6.65, 23.916], [8.028, 3.298, 15.804], [-0.165, 3.921, 24.104], [5.085, 2.804, 24.397], [6.836, 0.136, 25.495], [1.583, 4.236, 25.923], [6.834, 6.651, 23.916], [1.89, 9.858, 17.192], [3.334, 1.4, 23.913], [6.836, 5.387, 25.496], [-0.162, 1.399, 23.911], [8.586, 2.803, 24.396], [8.45, 2.416, 22.19], [5.087, 4.232, 25.926], [4.966, 10.367, 22.167], [3.335, 5.387, 25.498], [6.837, 1.399, 23.912], [6.447, 8.224, 17.693], [-0.164, 5.386, 25.494], [8.586, 6.674, 25.87], [0.001, 1.866, 21.439], [3.336, 3.921, 24.109], [1.448, 7.901, 22.322], [8.586, 8.053, 24.401], [0.518, 8.9, 12.249], [3.338, 9.173, 24.105], [8.585, 1.423, 25.865], [-0.433, 3.902, 20.766], [1.586, 8.054, 24.4], [5.07, 9.23, 20.447], [-0.164, 0.138, 25.493], [1.89, 5.31, 21.856], [3.151, 6.868, 21.7], [6.878, 10.269, 20.407], [5.085, 9.481, 25.931], [3.701, 5.881, 20.038], [8.586, 4.234, 25.924], [1.736, 2.52, 22.24], [3.341, 1.148, 21.942], [5.649, 1.807, 16.447], [0.075, 8.96, 21.176], [5.086, 1.421, 25.864], [6.836, 3.921, 24.107], [5.083, 6.672, 25.872], [4.868, 3.702, 18.461], [0.488, 4.393, 11.281], [9.527, 6.142, 17.872], [7.342, 1.139, 18.207], [0.375, 9.762, 15.875], [5.52, 5.42, 19.336], [6.911, 9.562, 16.045], [8.292, 3.202, 13.817], [7.548, 4.839, 19.027], [1.322, 5.378, 14.411], [2.543, 7.206, 12.441], [6.585, 2.466, 20.261], [3.178, 8.488, 20.346], [2.646, 7.435, 17.894], [6.561, 4.339, 13.404], [5.228, 1.712, 18.476], [9.945, 7.968, 15.96], [1.2, 0.864, 14.835], [7.341, 6.918, 16.247], [5.068, 9.541, 18.321], [1.469, 5.342, 16.974], [2.077, 3.902, 19.047], [8.118, 8.282, 15.029], [3.831, 0.289, 15.228], [5.099, 7.71, 22.2], [7.623, 1.261, 16.149], [3.919, 0.734, 20.024], [5.709, 4.632, 15.925], [1.535, 0.095, 21.355], [3.18, 1.567, 17.869]]}, "run_times": ["melt and quench of 2 cells with the learned potential PET-MAD, 64 runs (174 atoms): 2,303 to 6,166 s each on 4 vCPUs (AMD EPYC, Intel Xeon).", "r²SCAN relaxation, 127 runs (174 atoms): 258 to 2,136 s each on 16 vCPUs (AMD EPYC, Intel Xeon).", "HSE06 single point, 4 runs (174 atoms): 678 to 1,135 s each on 16 vCPUs (AMD EPYC)."]}